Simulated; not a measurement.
{"formula": "TiFeCoGa", "space_group": "F-43m", "property": "band gap under pressure", "method": {"name": "r²SCAN, from cells of slightly less and more volume with the shape and atoms relaxed, at 0 K", "program": "dft", "known_error": "In our tests of r²SCAN on nine mostly stiff crystals without moments, the gap's dE/d ln V was on average 1.0 eV from the measured one and its dE/dP 7 meV per GPa, though a soft crystal's error per GPa can be many times that."}, "notes": ["The remaining notes are on the crystal's structure and ground state.", "r²SCAN puts the magnetic metals Cr, Fe and Co too low in energy beside many of their compounds, so one that has been made can seem unstable, most of all where that element is among its competing phases.", "In an intermetallic compound, boride, carbide or silicide of a transition metal, the gap in r²SCAN can be too wide as well as too narrow."], "caution": "Some of these results are doubtful; see the notes after them.", "structure": {"cell": {"a": 5.758}, "sites": [["Ti", "4a", 0, 0, 0], ["Fe", "4c", 0.25, 0.25, 0.25], ["Co", "4d", 0.75, 0.75, 0.75], ["Ga", "4b", 0.5, 0.5, 0.5]], "relaxed_in": "r²SCAN", "starting_structure": "a calculated one from the Materials Project"}, "values": {"gap_slope_with_pressure_meV_per_GPa": -0.2, "gap_slope_with_log_volume_eV": 0.05, "least_direct_gap_slope_with_log_volume_eV": 0.03, "hydrostatic_bulk_modulus_GPa": 213}, "ground_state": {"method": "r²SCAN", "program": "dft", "energy_above_hull_meV_per_atom": 43, "band_gap_eV": 0.09, "magnetic_order": "none"}, "notes_on_the_results": {"notes": ["With 1% less and more volume (steps of 0.01 in ln V), and the shape and atoms relaxed, the pressure changes by +2.17 and −2.08 GPa, which is a bulk modulus of 213 GPa.", "The r²SCAN gap changes by −1 meV when squeezed and by 0 meV when stretched, so dE/d ln V is 0.05 eV and dE/dP is −0.2 meV per GPa.", "The least direct gap changes by 0 meV when squeezed and by 0 meV when stretched, so its dE/d ln V is 0.03 eV and its dE/dP is −0.1 meV per GPa.", "A slope of under 1 eV in the volume is within the method's error, so even its sign is unsure."]}, "run_times": {"this_property": ["r²SCAN relaxation in a fixed cell, 3 runs (4 atoms, 16×16×16 k-mesh, 1 step): 17 s each on 4 vCPUs (AMD EPYC), summing to 51 s.", "r²SCAN single point with band energies, 3 runs (4 atoms, 1,024 k-points, bands at 146 k-points): 11 s each on 4 vCPUs (AMD EPYC), summing to 33 s.", "Together these used 5.6 vCPU-minutes."]}}